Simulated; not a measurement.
{"formula": "C11H12O5", "space_group": "Cc", "property": "effective masses", "method": {"name": "r²SCAN+rVV10 without spin–orbit coupling or phonons, as the bare bands' conductivity masses, averaged over each edge's carriers at 300 K", "program": "The DFT code and BoltzTraP2 26.3.1"}, "notes": ["A carrier's mass is the harmonic mean over directions.", "The distance to the next band is the least at one k-point, among the states within 0.1 eV of the edge.", "A density-of-states mass gives the effective density of states at 300 K, and can lie under the conductivity mass where a band isn't parabolic.", "Values are capped at 50 mₑ. A heavier mass is only rough, and the interpolation's noise can make it far too light.", "Coordinates of k are in the reciprocal axes of the conventional cell.", "The remaining notes are on the crystal's structure and ground state.", "In a crystal of molecules, the gap in r²SCAN+rVV10 was typically 35 to 45% narrower than by G₀W₀ in our tests."], "structure": {"cell": {"a": 6.028, "b": 12.18, "c": 13.332, "beta": 92.59}, "sites": [["C", "4a", 0, 0.0033, 0], ["C", "4a", 0.0095, 0.1314, 0.3605], ["C", "4a", 0.0481, 0.2772, 0.624], ["C", "4a", 0.1295, 0.4305, 0.2356], ["C", "4a", 0.1464, 0.1519, 0.9211], ["C", "4a", 0.2501, 0.1346, 0.3719], ["C", "4a", 0.2546, 0.0057, 0.5162], ["C", "4a", 0.3233, 0.0322, 0.6249], ["C", "4a", 0.3358, 0.1159, 0.993], ["C", "4a", 0.3548, 0.1874, 0.0844], ["C", "4a", 0.3616, 0.081, 0.4452], ["H", "4a", 0.041, 0.4136, 0.9527], ["H", "4a", 0.0587, 0.2261, 0.6903], ["H", "4a", 0.0558, 0.3586, 0.2696], ["H", "4a", 0.0976, 0.5045, 0.2784], ["H", "4a", 0.1294, 0.2404, 0.9162], ["H", "4a", 0.1629, 0.1174, 0.8459], ["H", "4a", 0.2041, 0.2995, 0.5916], ["H", "4a", 0.1995, 0.2085, 0.1186], ["H", "4a", 0.3071, 0.4202, 0.2281], ["H", "4a", 0.3333, 0.1838, 0.3174], ["H", "4a", 0.4125, 0.489, 0.0683], ["H", "4a", 0.4957, 0.1123, 0.9576], ["O", "4a", 0.0382, 0.4434, 0.1339], ["O", "4a", 0.2011, 0.0263, 0.6941], ["O", "4a", 0.4012, 0.3185, 0.7966], ["O", "4a", 0.3985, 0.4267, 0.9286], ["O", "4a", 0.4519, 0.3906, 0.4663]], "relaxed_in": "r²SCAN+rVV10", "starting_structure": "a measured one from the Crystallography Open Database"}, "values": {"electron_mass_mₑ": 12, "electron_masses_by_direction_mₑ": {"along b": 8.8, "at 18° from the normal to the bc plane": 10, "at 18° from c": 25}, "electron_density_of_states_mass_mₑ": 7.4, "effective_density_of_conduction_states_at_300_K_per_cm3": 5e+20, "conduction_bottom_at": "Γ", "distance_to_the_next_conduction_band_eV": 0.0, "hole_mass_mₑ": 13, "hole_masses_by_direction_mₑ": {"at 18° from the normal to the ab plane": 5.9, "at 18° from a": 21, "along b": "over 50"}, "hole_density_of_states_mass_mₑ": 12, "effective_density_of_valence_states_at_300_K_per_cm3": 1.1e+21, "valence_top_at": "near k = (0.56, 0, −0.14)", "distance_to_the_next_valence_band_eV": 0.0}, "ground_state": {"method": "r²SCAN+rVV10", "program": "dft", "energy_above_hull_meV_per_atom": 268, "magnetic_order": "none"}, "notes_on_the_results": {"notes": ["Holes, whose edge lies at a point near k = (0.56, 0, −0.14): 5.87 mₑ at 18° from the normal to the ab plane, 21.0 at 18° from a and 62 along b, with a harmonic mean of 12.8. Their density-of-states mass, with all bands and valleys, is 12.1 mₑ. At the edge's own wavevector, the next band lies 0.14 eV lower. Among the states within 0.1 eV of the edge, that vertical distance falls to zero.", "The remaining notes are on the crystal's structure and ground state.", "Its volume ends 6% smaller than in the measured structure from which it began. The calculation leaves out thermal and zero-point expansion."], "on_the_method": {"known_error": "We have no test on crystals of molecules or on bands as narrow as its electrons' and holes', whose masses depend strongly on the functional, and whose real carriers often hop as small polarons."}}, "run_times": {"this_property": ["r²SCAN+rVV10 single point with band energies, 5 runs (56 atoms, 24 k-points): from 27 s (bands at 44 k-points) to 2.5 min (bands at 320 k-points) on 16 vCPUs (Intel Xeon), summing to 7.0 min.", "BoltzTraP2, band interpolation and Boltzmann transport (56 atoms, 7 bands, 250 irreducible k-points): 5 s on 4 vCPUs (Intel Xeon).", "Together these used 1.9 vCPU-hours."]}}